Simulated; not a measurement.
{"formula": "ZnPtO3", "space_group": "R-3", "property": "electric field gradients and quadrupole couplings", "method": {"name": "r²SCAN", "program": "dft", "known_error": "In our tests on 74 crystals, 83 quadrupole couplings of various elements lay typically 10% from the measured ones, and within 25% four times in five, though small ones can be far off."}, "notes": ["The gradients are for atoms at rest. Vzz is the tensor's principal value of largest size. A coupling is the size of eQVzz/h, for the isotope's tabulated quadrupole moment Q (Stone, IAEA, INDC(NDS)-0833, 2021).", "Spin–orbit coupling is left out, which can move the gradients at and beside Pt. In our tests it moved some heavy elements' by next to nothing, and Bi's in Bi₂Se₃ by over half.", "The remaining notes are on the crystal's structure and ground state.", "The gap of an oxide of Zn, Cd, In or tetravalent Sn in r²SCAN is often half the real one."], "values": {"sites": {"Zn": {"Vzz_1e21_V_per_m2": 4.86, "asymmetry": 0.0, "Vzz_axis": "along c", "isotope": "67Zn", "quadrupole_coupling_size_MHz": 14.3, "highest_NQR_line_MHz": 4.3}, "Pt": {"Vzz_1e21_V_per_m2": null}, "O": {"Vzz_1e21_V_per_m2": -11.9, "asymmetry": 0.27, "isotope": "17O", "quadrupole_coupling_size_MHz": 7.38, "highest_NQR_line_MHz": 2.18}}}, "structure": {"cell": {"a": 5.228, "c": 13.752}, "sites": [["Zn", "6c", 0, 0, 0.1297], ["Pt", "6c", 0, 0, 0.3409], ["O", "18f", 0.0128, 0.3125, 0.2524]], "relaxed_in": "r²SCAN", "starting_structure": "a calculated one from the Alexandria database"}, "ground_state": {"method": "r²SCAN", "program": "dft", "energy_above_hull_meV_per_atom": 40, "magnetic_order": "none"}, "notes_on_the_results": {"notes": ["In 10²¹ V/m², Vzz comes out as +1.62 (asymmetry 0.00) at Pt. That isn't given as a value, since it's what is left of large parts that cancel, on which our codes have disagreed."]}, "run_times": {"this_property": ["r²SCAN single point with electric field gradients (10 atoms, 7×7×7 k-mesh): 9 s on 4 vCPUs (AMD EPYC)."]}}